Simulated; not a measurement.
{"formula": "C14H15IO4S", "space_group": "P-1", "property": "electric field gradients and quadrupole couplings", "method": {"name": "r²SCAN+rVV10", "program": "dft", "known_error": "In our tests on 74 crystals, 83 quadrupole couplings of various elements lay typically 10% from the measured ones, and within 25% four times in five, though small ones can be far off."}, "notes": ["The gradients are for atoms at rest. Vzz is the tensor's principal value of largest size. A coupling is the size of eQVzz/h, for the isotope's tabulated quadrupole moment Q (Stone, IAEA, INDC(NDS)-0833, 2021). A site's number counts its element's sites in the structure's order.", "Spin–orbit coupling is left out, which can move the gradients at and beside I. In our tests it moved some heavy elements' by next to nothing, and Bi's in Bi₂Se₃ by over half.", "Our tests had no ²H. Where water or a CH₃, NH₃ or NH₄ group turns, a measured coupling is an average, and can be far smaller.", "The remaining notes are on the crystal's structure and ground state.", "In a crystal of molecules, the gap in r²SCAN+rVV10 was typically 35 to 45% narrower than by G₀W₀ in our tests."], "caution": "Some of these results are doubtful; see the notes after them.", "structure": {"cell": {"a": 8.66, "b": 9.637, "c": 9.864, "alpha": 73.52, "beta": 81.69, "gamma": 64.44}, "sites": [["C", "2i", 0.0175, 0.2129, 0.0932], ["C", "2i", 0.0181, 0.243, 0.52], ["C", "2i", 0.0317, 0.8777, 0.7874], ["C", "2i", 0.0487, 0.7462, 0.0408], ["C", "2i", 0.1543, 0.9282, 0.8057], ["C", "2i", 0.1691, 0.7987, 0.0593], ["C", "2i", 0.2179, 0.8888, 0.9405], ["C", "2i", 0.2399, 0.0212, 0.7158], ["C", "2i", 0.3437, 0.0332, 0.7992], ["C", "2i", 0.3518, 0.2988, 0.7494], ["C", "2i", 0.3687, 0.4422, 0.3834], ["C", "2i", 0.3746, 0.5334, 0.757], ["C", "2i", 0.4532, 0.1209, 0.7704], ["C", "2i", 0.4801, 0.4176, 0.2507], ["H", "2i", 0.0038, 0.6892, 0.59], ["H", "2i", 0.0077, 0.3202, 0.5862], ["H", "2i", 0.0246, 0.0892, 0.3143], ["H", "2i", 0.0044, 0.6762, 0.1304], ["H", "2i", 0.069, 0.8159, 0.445], ["H", "2i", 0.2209, 0.7713, 0.1619], ["H", "2i", 0.2588, 0.4142, 0.386], ["H", "2i", 0.2878, 0.5576, 0.8477], ["H", "2i", 0.3003, 0.5911, 0.6607], ["H", "2i", 0.3212, 0.5646, 0.3916], ["H", "2i", 0.444, 0.3647, 0.4767], ["H", "2i", 0.4048, 0.4844, 0.155], ["H", "2i", 0.4642, 0.7079, 0.7498], ["H", "2i", 0.4583, 0.9234, 0.1438], ["H", "2i", 0.4679, 0.8972, 0.3264], ["O", "2i", 0.205, 0.3733, 0.7119], ["O", "2i", 0.24, 0.9652, 0.471], ["O", "2i", 0.3314, 0.9541, 0.9367], ["O", "2i", 0.4513, 0.3627, 0.773], ["S", "2i", 0.2355, 0.0941, 0.5309], ["I", "2i", 0.1993, 0.2954, 0.1151]], "relaxed_in": "r²SCAN+rVV10", "starting_structure": "a measured one from the Crystallography Open Database"}, "values": {"sites": {"C1": {"Vzz_1e21_V_per_m2": -2.96, "asymmetry": 0.66}, "C2": {"Vzz_1e21_V_per_m2": 2.25, "asymmetry": 0.02}, "C3": {"Vzz_1e21_V_per_m2": 2.39, "asymmetry": 0.45}, "C4": {"Vzz_1e21_V_per_m2": 2.48, "asymmetry": 0.37}, "C5": {"Vzz_1e21_V_per_m2": 1.89, "asymmetry": 0.63}, "C6": {"Vzz_1e21_V_per_m2": 2.36, "asymmetry": 0.18}, "C7": {"Vzz_1e21_V_per_m2": -3.46, "asymmetry": 0.72}, "C8": {"Vzz_1e21_V_per_m2": -0.98, "asymmetry": 0.93}, "C9": {"Vzz_1e21_V_per_m2": -3.46, "asymmetry": 0.52}, "C10": {"Vzz_1e21_V_per_m2": 3.45, "asymmetry": 0.95}, "C11": {"Vzz_1e21_V_per_m2": 0.57, "asymmetry": 0.1}, "C12": {"Vzz_1e21_V_per_m2": 5.04, "asymmetry": 0.06}, "C13": {"Vzz_1e21_V_per_m2": 1.38, "asymmetry": 0.91}, "C14": {"Vzz_1e21_V_per_m2": -0.58, "asymmetry": 0.94}, "H1": {"Vzz_1e21_V_per_m2": 2.74, "asymmetry": 0.03, "isotope": "2H", "quadrupole_coupling_size_MHz": 0.189, "highest_NQR_line_MHz": 0.143}, "H2": {"Vzz_1e21_V_per_m2": 2.76, "asymmetry": 0.02, "isotope": "2H", "quadrupole_coupling_size_MHz": 0.19, "highest_NQR_line_MHz": 0.144}, "H3": {"Vzz_1e21_V_per_m2": 2.76, "asymmetry": 0.08, "isotope": "2H", "quadrupole_coupling_size_MHz": 0.191, "highest_NQR_line_MHz": 0.147}, "H4": {"Vzz_1e21_V_per_m2": 2.78, "asymmetry": 0.09, "isotope": "2H", "quadrupole_coupling_size_MHz": 0.192, "highest_NQR_line_MHz": 0.148}, "H5": {"Vzz_1e21_V_per_m2": 2.7, "asymmetry": 0.04, "isotope": "2H", "quadrupole_coupling_size_MHz": 0.187, "highest_NQR_line_MHz": 0.142}, "H6": {"Vzz_1e21_V_per_m2": 2.89, "asymmetry": 0.06, "isotope": "2H", "quadrupole_coupling_size_MHz": 0.2, "highest_NQR_line_MHz": 0.153}, "H7": {"Vzz_1e21_V_per_m2": 2.83, "asymmetry": 0.02, "isotope": "2H", "quadrupole_coupling_size_MHz": 0.196, "highest_NQR_line_MHz": 0.148}, "H8": {"Vzz_1e21_V_per_m2": 2.68, "asymmetry": 0.08, "isotope": "2H", "quadrupole_coupling_size_MHz": 0.185, "highest_NQR_line_MHz": 0.142}, "H9": {"Vzz_1e21_V_per_m2": 2.69, "asymmetry": 0.07, "isotope": "2H", "quadrupole_coupling_size_MHz": 0.186, "highest_NQR_line_MHz": 0.143}, "H10": {"Vzz_1e21_V_per_m2": 2.81, "asymmetry": 0.02, "isotope": "2H", "quadrupole_coupling_size_MHz": 0.194, "highest_NQR_line_MHz": 0.147}, "H11": {"Vzz_1e21_V_per_m2": 2.82, "asymmetry": 0.03, "isotope": "2H", "quadrupole_coupling_size_MHz": 0.195, "highest_NQR_line_MHz": 0.148}, "H12": {"Vzz_1e21_V_per_m2": 2.71, "asymmetry": 0.02, "isotope": "2H", "quadrupole_coupling_size_MHz": 0.187, "highest_NQR_line_MHz": 0.142}, "H13": {"Vzz_1e21_V_per_m2": 2.75, "asymmetry": 0.02, "isotope": "2H", "quadrupole_coupling_size_MHz": 0.19, "highest_NQR_line_MHz": 0.144}, "H14": {"Vzz_1e21_V_per_m2": 2.7, "asymmetry": 0.06, "isotope": "2H", "quadrupole_coupling_size_MHz": 0.186, "highest_NQR_line_MHz": 0.143}, "H15": {"Vzz_1e21_V_per_m2": 2.46, "asymmetry": 0.06, "isotope": "2H", "quadrupole_coupling_size_MHz": 0.17, "highest_NQR_line_MHz": 0.13}, "O1": {"Vzz_1e21_V_per_m2": -14.7, "asymmetry": 0.02, "isotope": "17O", "quadrupole_coupling_size_MHz": 9.08, "highest_NQR_line_MHz": 2.72}, "O2": {"Vzz_1e21_V_per_m2": 16.6, "asymmetry": 0.26, "isotope": "17O", "quadrupole_coupling_size_MHz": 10.3, "highest_NQR_line_MHz": 3.04}, "O3": {"Vzz_1e21_V_per_m2": 14.2, "asymmetry": 0.33, "isotope": "17O", "quadrupole_coupling_size_MHz": 8.77, "highest_NQR_line_MHz": 2.58}, "O4": {"Vzz_1e21_V_per_m2": 15.1, "asymmetry": 0.36, "isotope": "17O", "quadrupole_coupling_size_MHz": 9.35, "highest_NQR_line_MHz": 2.74}, "S": {"Vzz_1e21_V_per_m2": -20.0, "asymmetry": 0.23, "isotope": "33S", "quadrupole_coupling_size_MHz": 33.5, "highest_NQR_line_MHz": 16.9}, "I": {"Vzz_1e21_V_per_m2": 107, "asymmetry": 0.05, "Vzz_axis": "towards a neighbouring C", "isotope": "127I", "quadrupole_coupling_size_MHz": 1787, "highest_NQR_line_MHz": 536}}}, "ground_state": {"method": "r²SCAN+rVV10", "program": "dft", "energy_above_hull_meV_per_atom": 218, "magnetic_order": "none"}, "notes_on_the_results": {"notes": ["By Löwdin's projections, I's p orbital along the axis of Vzz holds 1.11 electrons, and the two across it 1.94 each on average. These counts move charge from anions to cations, so they compare only between sites with like neighbours, and to about 0.03 electron. In our tests such counts followed large changes of a gradient, but not always those of about 10%.", "Where the asymmetry is near 1, Vzz's sign and axis say little.", "The remaining notes are on the crystal's structure and ground state.", "Its volume ends 7% smaller than in the measured structure from which it began. The calculation leaves out thermal and zero-point expansion."]}, "run_times": {"this_property": ["r²SCAN+rVV10 single point with electric field gradients (70 atoms, 60 k-points): 20 s on 16 vCPUs (AMD EPYC).", "r²SCAN+rVV10 single point (70 atoms, 60 k-points): 73 s on 16 vCPUs (Intel Xeon).", "Together these used 25 vCPU-minutes."]}}